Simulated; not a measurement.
{"subject": "Diffusion of one Cu adatom at a close-packed step of Ir(100)", "series": ["Adatoms at a close-packed step of Ir(100), in which the adatom changes", "Cu adatoms at a close-packed step of metals' fcc (100) faces, in which the substrate's metal changes"], "substrate": "The cell has Ir₈₀ and one adatom, in 10.84 × 12.42 Å at 84°, and is 23.5 Å high. It was cut from the fcc crystal (a = 3.834 Å in r²SCAN+rVV10), with close-packed rows along x, and its lowest 40 atoms are held. The slab is the vicinal (9 1 1) face, whose straight steps have no kinks and lie only four or five rows apart. The clean slab was relaxed in each semilocal method, also from one random shake, which found nothing lower by over 0.02 eV. No other reconstruction was tried, whatever the real face does.", "method": {"r²SCAN+rVV10": "Plane-wave PAW in the DFT code, with a cutoff of 570 eV (the middle of a smooth one), 3 × 3 k-points centred on Γ, Gaussian smearing of 0.15 eV extrapolated to zero, and a dipole correction. Sites and saddles were run without spin, unless a test of each found a lower magnetic state. Each site and saddle is converged to 0.03 eV/Å on DFT's own forces, and each saddle's DFT curvature along its path is negative or nearly zero, unless a doubt says otherwise. Forces had an SCF tolerance of 1e-6 eV an atom, which is looser than the default. Each energy had the default, and the program's search for lower electronic states.", "PBEsol": "Converged in the same way at its own lattice constant (-0.1%), with a cutoff of 420 eV. Its points began at r²SCAN+rVV10's, and it had no search of its own for other sites or paths.", "RPBE": "Converged in the same way at its own lattice constant (+1.4%), with a cutoff of 420 eV. Its points began at r²SCAN+rVV10's, and it had no search of its own for other sites or paths.", "search": "The learned potential PET-MAD-S v1.6.0, corrected to this case's 23 r²SCAN+rVV10 points, proposed the structures. From 23 unlike places it found 4 sites and traced 6 paths between sites, and 1 exchange with one surface atom, of which DFT followed the lowest if it came within about 0.6 eV of the hops. Every energy here is DFT's, but which sites a saddle joins, and the stability of each point in other directions, rest on that corrected potential. An exchange that DFT didn't follow can still end far below the adatom's lowest site.", "left_out": "The energies have no zero-point or thermal part, and no spin–orbit coupling. The cell is neutral, and the surface has no defects but those named."}, "known_errors": ["Against 5 measured barriers along steps, r²SCAN+rVV10's median error is 35% (0.27 eV), and against 10 measured Ehrlich–Schwoebel barriers it is 0.15 eV (120% of their mean size), with 0.68 eV the worst. PBEsol's are 39% and 136%, and RPBE's 30% and 98%. Always guessing the median measured value would err by 18% and 0.05 eV (44%), so both miss our marks. It was noticed afterwards that one measured descent probably counts from a trap at the step's brink. Counted so, r²SCAN+rVV10's median error falls to 0.10 eV (85%), which still misses. Real steps have kinks, at which descent can be easier. On flat faces, mostly of metals, r²SCAN+rVV10's barriers have a median error of 26% against 87 measurements, which misses our mark of 20%.", "Against 26 measured adsorption energies of metal atoms, nearly all on metals, r²SCAN+rVV10's median error is 26% (0.53 eV; always guessing the measured median gives 15%), and it binds too strongly in 21. That misses our mark of 10%.", "A harder search from other starts, begun on another potential, was made for 7 random cases of this sort (1 slower one had not ended, and may do worse). It changed none of 27 barriers by over 0.03 eV, and 1 more had a value in only one of the searches. Rearranged structures are only met by chance, and it met one over 0.1 eV below the usual search's lowest in none of those cases.", "In 4 random cases at steps, one more layer with a finer k-mesh and more vacuum changed barriers by a mean of 0.02 eV (4% of their mean size) and at most 0.05 eV, and adsorption energies by a mean of 0.01 eV (1% or less of their mean size) and at most 0.01 eV. It changed one case's Ehrlich–Schwoebel barriers by more, from +0.09 to -0.06 eV by a hop, and from -0.07 to -0.16 by exchange. Wider terraces weren't tried. "], "meanings": "An adsorption energy is from the clean slab and the free atom, and is negative where the atom binds. The terrace's hop runs along the step, between the first and second rows behind the edge's own. A barrier for descending counts from the lowest site at the brink, or from the terrace's if the brink has none. An Ehrlich–Schwoebel barrier is the descent's saddle less that of the terrace's hop. In an exchange the adatom takes the place of an atom of the edge, and pushes it out to the step's foot. Exchange on the terrace and along the foot isn't covered, though on some (100) faces it is the terrace's easier move.", "energies_eV": {"barrier for hopping on the terrace": {"r²SCAN+rVV10": 0.724, "PBEsol": 0.742, "RPBE": 0.589}, "barrier for hopping along the step's foot": {"r²SCAN+rVV10": 0.613, "PBEsol": 0.626, "RPBE": 0.504}, "barrier for descending by a hop": {"r²SCAN+rVV10": 0.964, "PBEsol": 0.955, "RPBE": 0.748}, "Ehrlich–Schwoebel barrier, by a hop": {"r²SCAN+rVV10": 0.245, "PBEsol": 0.2, "RPBE": 0.147}, "energy at the step's foot, from the terrace": {"r²SCAN+rVV10": -0.261, "PBEsol": -0.264, "RPBE": -0.168}, "adsorption energy at the step's foot": {"r²SCAN+rVV10": -4.686, "PBEsol": -4.592, "RPBE": -3.548}}, "agreement_between_methods": ["The barrier for hopping along the step's foot spans 0.122 eV among these 3 methods, or 21% of their mean size.", "The adsorption energy at the step's foot spans 1.138 eV among these 3 methods, or 27% of their mean size.", "They agree on the sign of each energy that more than one of them gives."], "rates_per_second": {"about": "At 25, 100, 250 and 400 °C, for crossing one copy of that saddle from the site that its barrier counts from, by transition-state theory with no tunnelling or recrossing. Every method takes r²SCAN+rVV10's prefactors, which treat the adatom alone, on a held slab, as a quantum harmonic oscillator. The prefactors haven't been checked against measurements, and an error of 0.1 eV in a barrier changes a rate 49-fold at 25 °C and 5.6-fold at 400 °C.", "hopping on the terrace": {"prefactor": "3.6e12, 3.6e12, 3.6e12, 3.6e12 (from vibrations of 3.9, 3.9 and 5.7 THz at the site, and 3.9 and 6.3 THz across the saddle)", "r²SCAN+rVV10": "2.1e0, 6.0e2, 3.8e5, 1.4e7", "PBEsol": "1.0e0, 3.4e2, 2.6e5, 1.0e7", "RPBE": "4.0e2, 4.0e4, 7.6e6, 1.4e8", "fastest_over_slowest": "3.9e2, 1.2e2, 30, 14"}, "hopping along the step's foot": {"prefactor": "6.2e12, 6.2e12, 6.1e12, 6.1e12 (from vibrations of 4.0, 4.2 and 5.7 THz at the site, and 2.4 and 6.4 THz across the saddle)", "r²SCAN+rVV10": "2.7e2, 3.2e4, 7.6e6, 1.6e8", "PBEsol": "1.6e2, 2.2e4, 5.7e6, 1.3e8", "RPBE": "1.9e4, 9.6e5, 8.6e7, 1.0e9", "fastest_over_slowest": "1.2e2, 44, 15, 8.2"}, "descending by a hop": {"prefactor": "3.9e12, 3.9e12, 3.9e12, 3.9e12 (from vibrations of 3.9, 3.9 and 5.8 THz at the site, and 3.7 and 6.3 THz across the saddle)", "r²SCAN+rVV10": "2.0e-4, 3.7e-1, 2.0e3, 2.3e5", "PBEsol": "2.8e-4, 4.9e-1, 2.4e3, 2.7e5", "RPBE": "8.9e-1, 3.1e2, 2.4e5, 9.7e6", "fastest_over_slowest": "4.5e3, 8.3e2, 1.2e2, 41"}}, "sites_and_saddles_in_r²SCAN+rVV10": {"terrace site": {"nearest_neighbours_A": "4 Ir at 2.53", "distance_beyond_the_edge's_row_A": -4.02, "height_over_the_edge's_row_A": 1.72, "most_displaced_atom_of_the_slab": "Ir, by 0.03 Å", "adatom's_Bader_charge_e": 0.27, "adatom's_Hirshfeld_moment_muB": 0.0, "change_in_the_work_function_eV": -0.24, "atoms_around_the_adatom_A": "Cu 0.00 0.00 0.00; Ir 1.37 -1.11 -1.80; Ir -1.37 -1.11 -1.80; Ir -1.37 1.59 -1.41; Ir 1.37 1.59 -1.41; Ir 0.00 0.49 -3.42"}, "saddle on the terrace": {"energy_over_the_terrace_site_eV": 0.724, "nearest_neighbours_A": "1 Ir at 2.40, 1 Ir at 2.41", "distance_beyond_the_edge's_row_A": -4.02, "height_over_the_edge's_row_A": 2.04, "most_displaced_atom_of_the_slab": "Ir, by 0.05 Å", "adatom's_Bader_charge_e": 0.28, "adatom's_Hirshfeld_moment_muB": 0.0, "change_in_the_work_function_eV": -0.41, "adatom's_rough_share_of_the_motion_along_the_path": 0.99, "atoms_around_the_adatom_A": "Cu 0.00 0.00 0.00; Ir 0.00 -1.09 -2.14; Ir 0.00 1.67 -1.73; Ir -2.72 -1.05 -2.13; Ir 2.72 -1.05 -2.13; Ir -2.72 1.63 -1.74; Ir 2.72 1.63 -1.74; Ir 1.36 0.54 -3.73; Ir -1.36 0.54 -3.73"}, "site at the brink": {"energy_over_the_terrace_site_eV": 0.005, "nearest_neighbours_A": "4 Ir at 2.53", "distance_beyond_the_edge's_row_A": -1.31, "height_over_the_edge's_row_A": 1.68, "most_displaced_atom_of_the_slab": "Ir, by 0.03 Å", "adatom's_Bader_charge_e": 0.25, "adatom's_Hirshfeld_moment_muB": 0.0, "change_in_the_work_function_eV": -0.25, "atoms_around_the_adatom_A": "Cu 0.00 0.00 0.00; Ir -1.38 -1.13 -1.79; Ir 1.38 -1.13 -1.79; Ir 1.37 1.56 -1.45; Ir -1.37 1.56 -1.45; Ir 0.00 0.48 -3.42"}, "saddle of the descent by a hop": {"energy_over_the_terrace_site_eV": 0.97, "nearest_neighbours_A": "2 Ir at 2.42", "distance_beyond_the_edge's_row_A": 1.1, "height_over_the_edge's_row_A": 1.68, "most_displaced_atom_of_the_slab": "Ir, by 0.04 Å", "adatom's_Bader_charge_e": 0.25, "adatom's_Hirshfeld_moment_muB": 0.0, "change_in_the_work_function_eV": -0.42, "adatom's_rough_share_of_the_motion_along_the_path": 1.0, "atoms_around_the_adatom_A": "Cu 0.00 0.00 0.00; Ir 1.38 -0.80 -1.81; Ir -1.39 -0.80 -1.81; Ir 0.00 0.85 -3.26; Ir 0.00 -1.90 -3.79; Ir 1.36 -3.49 -2.19; Ir -1.36 -3.49 -2.19; Ir 2.72 0.85 -3.28; Ir -2.72 0.85 -3.28"}, "site at the step's foot": {"energy_over_the_terrace_site_eV": -0.261, "nearest_neighbours_A": "2 Ir at 2.52, 2 Ir at 2.58, 1 Ir at 2.72", "distance_beyond_the_edge's_row_A": 2.74, "height_over_the_edge's_row_A": -0.08, "most_displaced_atom_of_the_slab": "Ir, by 0.05 Å", "adatom's_Bader_charge_e": 0.3, "adatom's_Hirshfeld_moment_muB": 0.0, "change_in_the_work_function_eV": -0.12, "atoms_around_the_adatom_A": "Cu 0.00 0.00 0.00; Ir -1.39 -1.07 -1.81; Ir 1.39 -1.07 -1.81; Ir 1.36 1.60 -1.49; Ir -1.36 1.60 -1.49; Ir 0.00 -2.70 -0.33; Ir 0.00 0.55 -3.52; Ir 2.72 -2.73 -0.33; Ir -2.72 -2.73 -0.33"}, "saddle along the step's foot": {"energy_over_the_terrace_site_eV": 0.353, "nearest_neighbours_A": "1 Ir at 2.38, 1 Ir at 2.64, 1 Ir at 2.78, 1 Ir at 2.79", "distance_beyond_the_edge's_row_A": 2.46, "height_over_the_edge's_row_A": 0.31, "most_displaced_atom_of_the_slab": "Ir, by 0.13 Å", "adatom's_Bader_charge_e": 0.32, "adatom's_Hirshfeld_moment_muB": 0.0, "change_in_the_work_function_eV": -0.19, "adatom's_rough_share_of_the_motion_along_the_path": 0.99, "atoms_around_the_adatom_A": "Cu 0.00 0.00 0.00; Ir 0.00 -0.76 -2.26; Ir 0.00 1.92 -1.82; Ir 1.34 -2.35 -0.67; Ir -1.34 -2.35 -0.67; Ir 2.73 -0.72 -2.14; Ir -2.73 -0.72 -2.14; Ir 2.71 1.92 -1.85; Ir -2.71 1.92 -1.85; Ir 1.36 0.89 -3.87; Ir -1.36 0.89 -3.87"}}, "clean_surface": {"work_function_eV": {"r²SCAN+rVV10": 5.59, "PBEsol": 5.56, "RPBE": 5.28}}, "free_atom": {"moment_muB": {"r²SCAN+rVV10": 1.0, "PBEsol": 1.0, "RPBE": 1.0}}, "run_times": ["r²SCAN+rVV10 relaxation of a bulk metal in the DFT code (1 atoms): 12 s on 8 vCPUs (AMD EPYC).", "r²SCAN+rVV10 relaxation of a clean slab (80 atoms): 917 s on 16 vCPUs (AMD EPYC).", "search for sites and paths on the learned potential PET-MAD-S v1.6.0 (81 atoms): 448 s on 8 vCPUs (Intel Xeon).", "r²SCAN+rVV10 single points that steer the search in the DFT code, 4 runs (81 atoms): 144 to 509 s each on 16 vCPUs (AMD EPYC, Intel Xeon).", "search for sites and paths on the learned potential PET-MAD-S v1.6.0, corrected to the DFT points so far, 3 runs (81 atoms): 213 to 601 s each on 8 vCPUs (AMD EPYC).", "r²SCAN+rVV10 points that settle a minimum, and its search for lower states, in the DFT code, 3 runs (81 atoms): 1,379 to 3,398 s each on 16 vCPUs (AMD EPYC, AMD EPYC 9755).", "r²SCAN+rVV10 points that settle a saddle, and its search for lower states, in the DFT code, 3 runs (81 atoms): 1,767 to 3,933 s each on 16 vCPUs (AMD EPYC, AMD EPYC 9755).", "r²SCAN+rVV10 single point of a clean slab, with the search for lower states, in the DFT code (80 atoms): 865 s on 16 vCPUs (AMD EPYC).", "r²SCAN+rVV10 states of a free atom in the DFT code (1 atoms): 40 s on 8 vCPUs (AMD EPYC).", "r²SCAN+rVV10 single points for the adatom's vibrations in the DFT code, 6 runs (81 atoms): 356 to 949 s each on 16 vCPUs (AMD EPYC, Intel Xeon, Intel Xeon 6975P-C).", "PBEsol relaxation of a bulk metal in the DFT code (1 atoms): 8 s on 8 vCPUs (AMD EPYC).", "PBEsol relaxation of a clean slab, 2 runs (80 atoms): 46 to 311 s each on 16 vCPUs (AMD EPYC).", "PBEsol single point of a clean slab, with the search for lower states, in the DFT code (80 atoms): 323 s on 16 vCPUs (AMD EPYC).", "PBEsol states of a free atom in the DFT code (1 atoms): 11 s on 8 vCPUs (AMD EPYC).", "PBEsol points that settle a minimum, and its search for lower states, in the DFT code, 3 runs (81 atoms): 446 to 568 s each on 16 vCPUs (AMD EPYC, Intel Xeon).", "PBEsol points that settle a saddle, and its search for lower states, in the DFT code, 3 runs (81 atoms): 506 to 845 s each on 16 vCPUs (AMD EPYC 9755, Intel Xeon).", "RPBE relaxation of a bulk metal in the DFT code (1 atoms): 9 s on 8 vCPUs (AMD EPYC).", "RPBE relaxation of a clean slab, 2 runs (80 atoms): 50 to 303 s each on 16 vCPUs (AMD EPYC).", "RPBE single point of a clean slab, with the search for lower states, in the DFT code (80 atoms): 371 s on 16 vCPUs (AMD EPYC).", "RPBE states of a free atom in the DFT code (1 atoms): 11 s on 8 vCPUs (AMD EPYC).", "RPBE points that settle a minimum, and its search for lower states, in the DFT code, 3 runs (81 atoms): 349 to 699 s each on 16 vCPUs (AMD EPYC).", "RPBE points that settle a saddle, and its search for lower states, in the DFT code, 3 runs (81 atoms): 521 to 990 s each on 16 vCPUs (Intel Xeon)."]}